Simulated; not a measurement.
{"formula": "La2NiPt3Sn4", "space_group": "P-4m2", "property": "orbital make-up of the electronic states", "method": {"name": "r²SCAN, with Löwdin's projections of the states", "program": "our DFT code", "known_error": "In our tests on 61 crystals, our DFT code and VASP agreed within 0.05 eV on a centre and 1 point on a share nine times in ten, but another choice of orbitals often changes a share by 10 to 60% of itself, and typically moves a centre by 0.1 eV, or by 0.3 for an early metal's d and 0.7 for a metal's p."}, "notes": ["Our DFT code projects the states on free atoms' orbitals, made orthogonal by Löwdin's method, and our own script averages over energy, so counts and shares are approximate.", "A shell's centre is the mean energy of the middle 80% of its filled states, over all its element's atoms, and its marks are the means around their 10% and 90% points. Its count includes its share of the bonds, so a formally empty shell has one too.", "Energies are from the Fermi level, and states are counted down to −12 eV, or −17 for La 5d, Sn 5s and Sn 5p. A shell may have gaps between its marks, so its centre is a mean and needn't be a level. Weight in a distant band can pull a mark far out, and the centre too.", "Densities of states are of both spins, and are converged to about 5%, except beside narrow peaks and in dips. Those at the Fermi level are averaged over about 0.1 eV, so beside a steep edge they take in its tail.", "The rest of the states lies in shells that aren't named, such as most elements' outer s, or in no orbital, as between the atoms. Most metals' empty p shells aren't projected on, so their neighbours' counts and shares take in part of that weight.", "The d shell of La is wide enough to take in part of the neighbours' states, so its weight in the filled states and at the Fermi level can be too high.", "The f shell of La is empty in the free atom, so its count is mixed in from other states, and its weight in the filled states and at the Fermi level depends much on the projection.", "These states are calculated without spin–orbit coupling, which would split Pt 5d and Sn 5p."], "values": {"filled_shells": {"La 5d": {"electrons_per_atom": 2.1, "centre_eV": -2.41, "lower_mark_eV": -7.0, "upper_mark_eV": -0.3}, "La 4f": {"electrons_per_atom": 0.2, "centre_eV": -1.79, "lower_mark_eV": -4.8, "upper_mark_eV": -0.2}, "Ni 3d": {"electrons_per_atom": 8.9, "centre_eV": -1.48, "lower_mark_eV": -2.3, "upper_mark_eV": -0.6}, "Pt 5d": {"electrons_per_atom": 9.0, "centre_eV": -3.68, "lower_mark_eV": -5.1, "upper_mark_eV": -2.0}, "Sn 5s": {"electrons_per_atom": 1.4, "centre_eV": -7.94, "lower_mark_eV": -9.9, "upper_mark_eV": -2.7}, "Sn 5p": {"electrons_per_atom": 2.8, "centre_eV": -3.31, "lower_mark_eV": -6.3, "upper_mark_eV": -0.6}}, "states_at_the_fermi_level_per_eV_per_atom": 0.57, "mean_states_per_eV_per_atom_in_ranges_from_the_fermi_level": {"−1.5 to 0 eV": 0.78, "−0.3 to 0 eV": 0.56, "0 to 0.3 eV": 0.51, "0 to 1.5 eV": 0.41}, "shares_at_the_fermi_level_percent": {"La 5d": 29, "Sn 5p": 28, "Ni 3d": 16, "Pt 5d": 14, "La 4f": 4, "Sn 5s": 3, "the rest": 7}, "states_at_the_fermi_level_per_eV_per_atom_of_its_element": {"La 5d": 0.81, "La 4f": 0.11, "Ni 3d": 0.92, "Pt 5d": 0.26, "Sn 5s": 0.037, "Sn 5p": 0.41}}, "structure": {"cell": {"a": 4.578, "c": 10.624}, "sites": [["La", "2g", 0, 0.5, 0.2407], ["Ni", "1a", 0, 0, 0], ["Pt", "1b", 0.5, 0.5, 0], ["Pt", "2g", 0, 0.5, 0.6313], ["Sn", "1c", 0.5, 0.5, 0.5], ["Sn", "1d", 0, 0, 0.5], ["Sn", "2g", 0, 0.5, 0.8791]], "relaxed_in": "r²SCAN", "starting_structure": "a calculated one from the Alexandria database"}, "ground_state": {"method": "r²SCAN", "program": "our DFT code", "energy_above_hull_meV_per_atom": 19, "magnetic_order": "none"}, "notes_on_the_results": {"notes": ["Within 1.5 eV of the Fermi level the density of states, per eV and atom and averaged over about 0.1 eV, is highest (1.31) at −1.35 eV. It stays above half of that from −2.18 to −1.07 eV, which reaches beyond those 1.5 eV. Within 1.5 eV of the Fermi level it is lowest (0.33) at +1.15 eV."]}, "run_times": {"this_property": ["Our DFT code, r²SCAN single point with density of states (10 atoms, 256 k-points, 1,372-point k-mesh for the density of states): 41 s on 16 vCPUs (AMD EPYC)."]}}